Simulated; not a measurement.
{"formula": "Cs3Mo2I9", "space_group": "P6_3/mmc", "property": "magnetocrystalline anisotropy and orbital moments", "method": {"name": "r²SCAN with spin–orbit coupling, in the projected form, by second variation, without the spins' canting", "program": "dft", "known_error": "On insulators with first-row d³ or high-spin d⁵ ions in our tests, it missed the measured anisotropy by up to 0.35 meV per magnetic atom. On eight of those in the DFT code, second variation missed by up to 0.13 meV, which was half of that crystal's measured value, and gave the wrong sign for one with a tiny anisotropy. r²SCAN has no unique form for spins that can tilt. On 60 random magnets with small cells, in the DFT code but with older PAW data and coarser k-meshes, the spin–orbit part in its multicollinear form, which we trust less, differed from the projected form's by a median of 21%, and had the other sign for 6."}, "notes": ["These values belong to the calculated collinear order, which may well not be the real one, and another order would have others.", "Spin–orbit coupling is added to the collinear state by second variation. In r²SCAN the spin moments within atomic spheres are Mo ±2.28 μB. This calculation leaves out the U, so its moments and gap differ from the ground state's. Without spin–orbit coupling, and on a rough k-mesh, the gap is about 2.0 eV.", "With 4d and 5d ions we have set three insulators against measurements, whose sizes are uncertain by a factor of two or three. For SrRu₂O₆ and NaOsO₃ r²SCAN gave the measured easy axis, but a smaller size, by up to about five times, or fifteen with canting left out. For (NH₄)₂ReF₆, with rubidium standing in for its ammonium, it gave about twice the size that a powder's susceptibility suggests, and the other sign.", "The anisotropy is for 0 K, and includes the dipolar energy. We haven't tested the orbital moments against measurements.", "The remaining notes are on the crystal's structure and ground state.", "r²SCAN+U+rVV10 can choose the wrong magnetic order, or give one to a crystal that really has none."], "caution": "The crystal's structure or ground state is in some doubt; see the notes after the results.", "structure": {"cell": {"a": 8.124, "c": 20.361}, "sites": [["Cs", "2b", 0, 0, 0.25], ["Cs", "4f", "1/3", "2/3", 0.0709], ["Mo", "4f", "1/3", "2/3", 0.663], ["I", "6h", 0.5035, 0.007, 0.25], ["I", "12k", 0.169, 0.338, 0.5872]], "relaxed_in": "r²SCAN+U+rVV10 (U = 2.7 eV on Mo)", "starting_structure": "a measured one from the Crystallography Open Database"}, "values": {"anisotropy_constant_MJ_per_m3": 0.0063, "anisotropy_energy_meV_per_magnetic_atom": 0.012, "easy_axis": "c", "hard_axis": "[120]", "direction_is_clear_of_the_known_error": false, "orbital_moments_μB": {"spins along c": {"Mo": 0.052}, "spins along a": {"Mo": 0.044}}}, "ground_state": {"method": "r²SCAN+U+rVV10", "program": "dft", "energy_above_hull_meV_per_atom": 0, "magnetic_order": "antiferromagnetic"}, "notes_on_the_results": {"notes": ["In the calculated order, spins are opposed in all of the Mo–Mo pairs at 3.54 Å. The real crystal's pattern can be another.", "The easiest direction comes out as c. Spins along a cost 0.0115 meV per magnetic atom more, and along [120], the hardest, 0.0438. The barrier between the first two is K = 0.0063 MJ/m³, to within about 0.0002 from the k-points and their smearing. K is less than semilocal functionals usually miss by in an insulator, so which direction is easier isn't settled. The order has less symmetry than the crystal, and this is for the domain whose spins are reversed by the shortest step along [110] and kept by that along a.", "In meV per magnetic atom, the energy along a less that along c is made of +0.0254 from spin–orbit coupling in second variation and −0.0139 from the dipolar fields between the atoms (without a sample's shape). Half the change in each element's spin–orbit energy is Cs +0.0038, Mo −0.0145, I +0.0355. That splits what two elements cause together equally between them, and would add up to the first part if second order were exact.", "Orbital moments are means over a site's atoms, projected on orthogonalised (Löwdin) atomic orbitals, in second variation, and positive where parallel to the atom's spin.", "The dipolar part is summed over the spin density of the run without spin–orbit coupling. It leaves out each atom's field on itself, taking an atom to be all the points that lie nearest to it. With touching spheres as the atoms, it would be −0.0140 meV per magnetic atom, in place of −0.0139.", "In its projected form, r²SCAN sees the spin density only along the direction that is being tested, so a tilt of the spins away from that direction has no exchange field. Symmetry lets the spins cant when they lie along some of these directions. The projected form leaves out the energy of that canting, which can exceed the whole anisotropy, and reverse its sign. Second variation in the multicollinear form, which includes canting but can also give an ion a false anisotropy, above all one of spin ½, would make the whole energy along a less that along c −0.093 meV per magnetic atom, in place of +0.012, and a the easiest direction.", "The finest k-mesh has 48 points, with a smearing of 0.05 eV. The directions are compared by their free energies at that smearing. The PAW data and the cutoff, of 495 eV, are the defaults of the DFT code.", "The remaining notes are on the crystal's structure and ground state.", "A U works against bonds between atoms of Mo or W, and favours moments in their place. In this crystal, atoms of Mo or W have moments, and their polyhedra share edges or faces. Not all such neighbours really bond. But if these do, their moments, their couplings and the gap may be false, and a form with shorter bonds may be more stable.", "The ground state's band edges weren't searched for again with spin–orbit coupling, so its gap with that may be too wide.", "The gap in r²SCAN+U+rVV10 may be too narrow, but a U on Mo or W can also open a gap in a crystal that is really a metal."]}, "run_times": {"this_property": ["r²SCAN single point (56 atoms, 6 k-points, spin-polarised): 55 s on 16 vCPUs (Intel Xeon).", "NumPy and SciPy, dipolar sum over the spin density: 90 s on 16 vCPUs (Intel Xeon).", "r²SCAN single point with force-theorem magnetic anisotropy, continued from the converged state, 3 runs (56 atoms, 6 k-points, spin-polarised): from 3.1 min to 9.9 min (48-point k-mesh for the non-self-consistent bands) on 16 vCPUs (Intel Xeon), summing to 21 min.", "Together these used 6.3 vCPU-hours."]}}